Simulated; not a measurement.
{"formula": "Ca3Cu2O5", "space_group": "Immm", "property": "band gap", "method": {"name": "HSE06, without phonons or spin–orbit coupling", "program": "dft", "known_error": "In our tests on nine magnetic oxides of copper, HSE06's gap was always wider than the measured one, by 1.4 eV on average."}, "notes": ["Whether the gap is direct is judged in the zone of the magnetic cell, which is twice as large as the crystal's primitive cell and folds its bands.", "Excitations within a partly filled d shell can absorb light far below this gap.", "The remaining notes are on the crystal's structure and ground state.", "r²SCAN can choose the wrong magnetic order, or give one to a crystal that really has none."], "values": {"band_gap_eV": 3.05, "gap_type": "indirect", "least_direct_gap_eV": 3.49, "sizes_of_the_largest_moments_within_atomic_spheres_μB": {"Cu": 0.64}}, "structure": {"cell": {"a": 3.215, "b": 3.803, "c": 19.792}, "sites": [["Ca", "2a", 0, 0, 0], ["Ca", "4i", 0, 0, 0.1879], ["Cu", "4i", 0, 0, 0.4024], ["O", "2c", 0.5, 0.5, 0], ["O", "4i", 0, 0, 0.3046], ["O", "4j", 0.5, 0, 0.0962]], "relaxed_in": "r²SCAN", "starting_structure": "a calculated one, made by putting other elements into a structure from the Materials Project or the Crystallography Open Database and relaxing it with the learned potential PET-OMat"}, "ground_state": {"method": "r²SCAN", "program": "dft", "energy_above_hull_meV_per_atom": 4, "band_gap_eV": 0.96, "magnetic_order": "antiferromagnetic"}, "run_times": {"this_property": ["HSE06 single point with band energies (20 atoms, 40 k-points, bands at 9 k-points, spin-polarised): 2.6 h on 16 vCPUs (AMD EPYC)."]}}